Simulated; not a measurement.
{"formula": "ZrAu4Ga2", "space_group": "R-3m", "property": "electric field gradients and quadrupole couplings", "method": {"name": "r²SCAN", "program": "dft", "known_error": "These runs use's own PAW data, which differ from the ground state's."}, "notes": ["The gradients are for atoms at rest. Vzz is the tensor's principal value of largest size. A coupling is the size of eQVzz/h, for the isotope's tabulated quadrupole moment Q (Stone, IAEA, INDC(NDS)-0833, 2021). A site's number counts its element's sites in the structure's order.", "Spin–orbit coupling is left out, which can move the gradients at and beside Au. In our tests it moved some heavy elements' by next to nothing, and Bi's in Bi₂Se₃ by over half."], "caution": "Some of these results are doubtful; see the notes after them.", "values": {"sites": {"Zr": {"Vzz_1e21_V_per_m2": -3.19, "asymmetry": 0.0, "isotope": "91Zr", "quadrupole_coupling_size_MHz": 13.6, "highest_NQR_line_MHz": 4.07}, "Au1": {"Vzz_1e21_V_per_m2": -6.0, "asymmetry": 0.0, "Vzz_axis": "along c (towards a neighbouring Ga)", "isotope": "197Au", "quadrupole_coupling_size_MHz": 79.3, "highest_NQR_line_MHz": 39.7}, "Au2": {"Vzz_1e21_V_per_m2": 19.1, "asymmetry": 0.0, "Vzz_axis": "along c", "isotope": "197Au", "quadrupole_coupling_size_MHz": 252, "highest_NQR_line_MHz": 126}, "Ga": {"Vzz_1e21_V_per_m2": 2.67, "asymmetry": 0.0, "isotope": "69Ga", "quadrupole_coupling_size_MHz": 11.1, "highest_NQR_line_MHz": 5.53}}}, "structure": {"cell": {"a": 4.37, "c": 23.442}, "sites": [["Zr", "3a", 0, 0, 0], ["Au", "6c", 0, 0, 0.1333], ["Au", "6c", 0, 0, 0.3943], ["Ga", "6c", 0, 0, 0.246]], "relaxed_in": "r²SCAN", "starting_structure": "a calculated one from the Alexandria database"}, "ground_state": {"method": "r²SCAN", "program": "dft", "energy_above_hull_meV_per_atom": 81, "magnetic_order": "none"}, "notes_on_the_results": {"notes": ["By Löwdin's projections in the DFT code, Au1's d orbitals hold 9.66 electrons, and dxy + dx²−y² − (dxz + dyz)/2 − dz² is +0.05, with z along the axis of Vzz; Au2's d orbitals hold 9.57 electrons, and dxy + dx²−y² − (dxz + dyz)/2 − dz² is −0.09, with z along the axis of Vzz. These counts move charge from anions to cations, so they compare only between sites with like neighbours, and to about 0.03 electron. A positive imbalance makes Vzz more positive, but uneven p orbitals, which aren't counted, often outweigh it.", "The gradient at Au1 and Au2 is less sure than the known error says. Those of linear gold(I) were 11 to 38% too small, and those of square-planar gold(III) up to 1.9 mm/s off, most of all where the measured one is near zero.", "At Zr and Ga, a coarser mesh of k-points may change the gradient by up to a quarter, or by 0.04 × 10²¹ V/m² where it is small."]}, "run_times": {"this_property": ["r²SCAN single point with electric field gradients (7 atoms, 3,200 k-points): 39 s on 4 vCPUs (Intel Xeon).", "r²SCAN single point with electric field gradients on a coarser k-mesh as a check (7 atoms, 1,728 k-points): 82 s on 4 vCPUs (Intel Xeon).", "r²SCAN single point (7 atoms, 864 k-points): 41 s on 4 vCPUs (Intel Xeon).", "Together these used 11 vCPU-minutes."]}}